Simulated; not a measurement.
{"formula": "HfTiSi2O8", "space_group": "I-4m2", "property": "lattice thermal conductivity", "of": {"temperature_K": 600}, "method": {"name": "the phonons' Boltzmann equation with three-phonon, four-phonon and isotope scattering, and wave-like tunnelling between branches, on forces from r²SCAN", "program": "The DFT code, phono3py 4.13 and FourPhonon 1.3, with our own scripts for the force constants", "known_error": "In our test of r²SCAN near 300 K on 44 crystals that are bonded in three dimensions, it lay typically 13% above single crystals' measured values and 50% above polycrystals', and one in ten was off by a factor of 2."}, "notes": ["Hf and Ti are ordered here on sites with like surroundings, over which a real sample may mix them at random. The conductivity is the ordered model's. Scattering by disorder is left out, so the disordered alloy's may be several times lower, above all where it mixes unlike masses.", "The conductivity is a mean over directions, for the perfect lattice as it is at 0 K, whether or not that survives to this temperature.", "The force constants were fitted to the forces in 118 randomly displaced supercells, with Born charges found by perturbation theory with r²SCAN.", "The strongest bonds set the cubic forces' share, which says little of a loosely held atom.", "The carriers' medians are weighted by the heat that each mode carries, and that of the free path needn't be the product of the other two. These medians follow whichever modes still carry the heat, so more scattering can raise them.", "Branches are counted from the lowest at each wavevector.", "The phonons' mesh has 686 wavevectors, and a listed mode's share of the heat is that of all its equivalent wavevectors together. The modes nearest Γ also stand for the longer waves that the mesh misses, so their shares, and those of the lowest frequencies, depend on the mesh.", "Tunnelling between branches is in the conductivity, and is left out of the shares of the heat and of the medians.", "An element's sites are numbered in the order in which the structure lists them.", "Wavevectors q are in the reciprocal axes of the conventional cell.", "The values leave out spin–orbit coupling.", "The remaining notes are on the crystal's structure and ground state.", "The gap in r²SCAN is typically 20 to 30% too narrow, by our tests."], "structure": {"cell": {"a": 6.449, "c": 5.921}, "sites": [["Hf", "2a", 0, 0, 0], ["Ti", "2c", 0, 0.5, 0.25], ["Si", "2b", 0, 0, 0.5], ["Si", "2d", 0, 0.5, 0.75], ["O", "8i", 0.1911, 0, 0.6799], ["O", "8i", 0.3166, 0, 0.0649]], "relaxed_in": "r²SCAN", "starting_structure": "a calculated one from the Alexandria database"}, "values": {"conductivity_W_per_m_K": 5.1, "conductivity_by_axis_W_per_m_K": {"a": 5.3, "b": 5.3, "c": 4.9}, "isotopically_pure_conductivity_W_per_m_K": 5.2, "conductivity_in_100_nm_grains_W_per_m_K": 4.3, "conductivity_by_axis_within_one_100_nm_grain_W_per_m_K": {"a": 4.3, "b": 4.3, "c": 4.2}, "frequency_below_which_heat_is_carried_in_100_nm_grains_cm-1": {"50%": 111, "90%": 402}, "percent_of_heat_by_the_lowest_three_branches_in_100_nm_grains": 69, "lattice_thermal_diffusivity_mm2_per_s": 1.5, "isochoric_heat_capacity_MJ_per_m3_K": 3.53, "heat_carriers": {"median_free_path_nm": 13, "median_speed_km_per_s": 3.5, "median_lifetime_ps": 3.2, "percent_of_heat_capacity_that_carries_half_the_heat": 1.1}, "frequency_below_which_heat_is_carried_cm-1": {"50%": 102, "90%": 365}, "percent_of_heat_by_frequency_cm-1": {"0 to 100": 49, "100 to 200": 29, "200 to 300": 11, "300 to 400": 4, "400 to 500": 3, "500 to 600": 1, "over 600": 4}, "percent_of_heat_by_branch": {"1": 32, "2": 23, "3": 20, "4": 1, "5": 1, "6": 2, "7 to 36": 21}, "modes_that_carry_the_most_heat": [{"branch": 1, "at": "q = (1/7, 0, 0)", "equivalent_wavevectors": 4, "frequency_cm-1": 24, "speed_km_per_s": 3.2, "lifetime_ps": 67, "percent_of_heat": 5.5}, {"branch": 3, "at": "q = (1/7, 0, 0)", "equivalent_wavevectors": 4, "frequency_cm-1": 64, "speed_km_per_s": 8.3, "lifetime_ps": 6.5, "percent_of_heat": 3.5}, {"branch": 3, "at": "q = (1/7, 0, 1/7)", "equivalent_wavevectors": 8, "frequency_cm-1": 92, "speed_km_per_s": 7.6, "lifetime_ps": 3.5, "percent_of_heat": 2.8}, {"branch": 1, "at": "q = (1/7, 0, 1/7)", "equivalent_wavevectors": 8, "frequency_cm-1": 44, "speed_km_per_s": 4.0, "lifetime_ps": 12, "percent_of_heat": 2.7}, {"branch": 2, "at": "q = (1/7, 0, 0)", "equivalent_wavevectors": 4, "frequency_cm-1": 34, "speed_km_per_s": 4.6, "lifetime_ps": 16, "percent_of_heat": 2.6}, {"branch": 2, "at": "q = (1/7, 0, 1/7)", "equivalent_wavevectors": 8, "frequency_cm-1": 55, "speed_km_per_s": 4.9, "lifetime_ps": 7.3, "percent_of_heat": 2.5}, {"branch": 3, "at": "q = (1/7, 1/7, 0)", "equivalent_wavevectors": 4, "frequency_cm-1": 77, "speed_km_per_s": 7.0, "lifetime_ps": 6.7, "percent_of_heat": 2.2}, {"branch": 1, "at": "q = (2/7, 1/7, 1/7)", "equivalent_wavevectors": 16, "frequency_cm-1": 76, "speed_km_per_s": 4.2, "lifetime_ps": 5.2, "percent_of_heat": 1.9}], "heat_capacity_weighted_anharmonic_linewidth_percent_of_frequency": 3.2, "cubic_forces_at_classical_thermal_displacements_percent_of_harmonic": 17, "four_phonon_percent_of_heat_carrying_phonons_scattering": 8, "tunnelling_percent_of_conductivity": 14}, "ground_state": {"method": "r²SCAN", "program": "dft", "energy_above_hull_meV_per_atom": 79, "magnetic_order": "none"}, "notes_on_the_results": {"notes": ["The conductivity would be 9% higher without four-phonon scattering, and unchanged in the relaxation-time approximation.", "Our own correction for the longest sound waves, which phono3py's mesh samples poorly, gives 11% of the conductivity.", "The grains' walls are taken to scatter every phonon. The conductivity in grains includes 0.70 W/(m K) of tunnelling, which was calculated again with the walls' scattering added to the modes' widths. The values by axis within one grain include tunnelling.", "Tunnelling isn't calculated again for the mean values without four-phonon scattering and with one isotope of each element, but is held at 0.70 W/(m K).", "By the fitted force constants, the lowest optical mode at Γ is 139 cm⁻¹, moving the atoms mostly perpendicular to c, with 100% of its kinetic energy on O (64% on O2 and 36% on O1); and the lowest mode of the waves that double the cell, at the zone-boundary point q = (0, 0, 1), is 99 cm⁻¹, moving the atoms mostly perpendicular to c, with 66% of its kinetic energy on Hf, 14% on O and 11% on Ti. A mode can be low because its atoms are heavy, so these shares needn't show which atom is held most loosely.", "A separate calculation of its harmonic spectrum, by frozen waves, found no imaginary mode at its own wavevectors."]}, "run_times": {"this_property": ["Drawing of randomly displaced supercells: 2 s on 4 vCPUs (AMD EPYC).", "r²SCAN single point, 48 runs: from 4 s (60 atoms, 2×2×2 k-mesh) to 22 s (60 atoms, 9 k-points) on 16 vCPUs, summing to 7.2 min.", "r²SCAN single point, 74 runs: from 12 s (36 atoms, 2×2×2 k-mesh) to 35 s (60 atoms, 6 k-points) on 4 vCPUs (Intel Xeon), summing to 24 min.", "r²SCAN DFPT permittivity and Born charges with their ground state (12 atoms, 72 k-points, further k-points of its own for the field's response): 19 s on 4 vCPUs (Intel Xeon).", "phono3py and FourPhonon, phonon Boltzmann transport with three-phonon scattering and randomly sampled four-phonon processes, after a fit of force constants to given forces (12 atoms, 686 three-phonon q-points): 3.4 min on 16 vCPUs (Intel Xeon).", "Together these used 4.5 vCPU-hours."]}}